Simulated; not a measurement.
{"formula": "NaBaB9O15", "space_group": "R3c", "property": "elastic stiffness", "method": {"name": "r²SCAN, from the stresses under strains of about 1% with the atoms relaxed, at 0 K", "program": "dft", "known_error": "In our tests of r²SCAN on semiconductors and insulators without moments, the bulk modulus was typically 6% from the measured one (167 crystals), and the shear modulus 4%, mostly too high (57)."}, "notes": ["The constants are the independent ones, in Voigt's notation, with x along a and y in the plane of a and b.", "The first three moduli are a polycrystal's, as Hill's means of Reuss's and Voigt's bounds, and they give the sound speeds and the Debye temperature. The hydrostatic bulk modulus is a single crystal's, in the limit of zero pressure. The minimum conductivity is Cahill's estimate of what vibrations alone would carry in the same solid fully disordered, at high temperature, and isn't the crystal's.", "An elastically stable crystal can still have unstable vibrations.", "The remaining notes are on the crystal's structure and ground state.", "The gap in r²SCAN is typically 20 to 30% too narrow, by our tests."], "caution": "Some of these results are doubtful; see the notes after them.", "values": {"bulk_modulus_GPa": 49.6, "shear_modulus_GPa": 22.7, "young_modulus_GPa": 59.0, "poisson_ratio": 0.3, "elastically_stable": true, "elastic_constants_GPa": {"C11": 71.4, "C12": 28.1, "C13": 38.9, "C33": 104, "C44": 33.6, "C14": 15.9}, "density_g_per_cm3": 2.66, "hydrostatic_bulk_modulus_GPa": 48.2, "bulk_modulus_bounds_GPa": [48.2, 51.0], "shear_modulus_bounds_GPa": [18.2, 27.2], "universal_anisotropy_index": 2.5, "bulk_over_shear_modulus": 2.19, "young_moduli_along_x_y_z_GPa": [40.3, 40.3, 73.6], "linear_compressibilities_along_x_y_z_per_TPa": [8.89, 8.89, 2.96], "longitudinal_sound_speed_km_per_s": 5.48, "transverse_sound_speed_km_per_s": 2.92, "mean_sound_speed_km_per_s": 3.26, "debye_temperature_K": 425, "minimum_lattice_thermal_conductivity_W_per_m_K": 1.2}, "structure": {"cell": {"a": 11.117, "c": 17.438}, "sites": [["Na", "6a", 0, 0, -0.0001], ["Ba", "6a", 0, 0, 0.2202], ["B", "18b", 0.0557, 0.453, 0.0477], ["B", "18b", 0.1074, 0.3368, 0.7739], ["B", "18b", 0.1211, 0.3865, 0.1653], ["O", "18b", 0.0107, 0.256, 0.1598], ["O", "18b", 0.0837, 0.4078, 0.389], ["O", "18b", 0.0961, 0.5373, 0.9856], ["O", "18b", 0.1515, 0.4817, 0.1061], ["O", "18b", 0.2083, 0.434, 0.2265]], "relaxed_in": "r²SCAN", "starting_structure": "a calculated one from the Materials Project"}, "ground_state": {"method": "r²SCAN", "program": "dft", "energy_above_hull_meV_per_atom": 0, "magnetic_order": "none"}, "notes_on_the_results": {"notes": ["The crystal is so anisotropic that its polycrystal's shear modulus, and what follows from that, is only a rough guide."]}, "run_times": {"this_property": ["r²SCAN relaxation in a fixed cell for the elastic constants, 5 runs (52 atoms, 32 k-points): from 13 s (3 steps) to 91 s (6 steps) on 16 vCPUs, summing to 4.7 min."]}}